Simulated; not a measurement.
{"formula": "Al2BiSb", "space_group": "I-42d", "property": "point defect", "of": {"defect": "Mg on Al's site"}, "method": {"name": "r²SCAN+rVV10 supercell at one k-point, searched from several starting structures in PBEsol, corrected for its size, and set against HSE06's band edges", "program": "VASP 6.6.1, with our DFT code for the band edges and the permittivity, and pydefect 0.10.1 for the correction", "known_error": "Twenty-four acceptors' levels were 0.26 eV from measured ones on average, and mostly too deep; formation energies were 0.5 eV off for Schottky and Frenkel pairs, nearly all in halides, and a like calculation of neutral oxygen vacancies was 0.8 eV off."}, "notes": ["Charges from +1 to −1 were calculated, in a supercell of 48 atoms whose images lie 11.7 Å apart. There, at one mean-value k-point, away from Γ, VASP relaxed seven defect structures with PBEsol, and then, with r²SCAN+rVV10, the best at each charge that the defect held. A relaxation stops, often at its first step in the second functional, once it is predicted to gain under 4 meV more in the first or 8 meV in the second, and that gain is counted. One that runs out of steps may have up to 50 meV left. The size correction (after Kumagai and Oba) uses a static permittivity of 13.4.", "Only the nearest neighbours are listed, so longer bonds may be left out.", "The remaining notes are on the crystal's structure and ground state.", "The ground state's two gaps alone don't show whether spin–orbit coupling has inverted the bands.", "Without spin–orbit coupling, the gap in r²SCAN+rVV10 of a compound of Pb, Bi or Po can be far wider than the real one, as it is in PbTe and Bi₂Te₃.", "With spin–orbit coupling a gap in r²SCAN+rVV10 is usually too narrow, unless the bands are inverted, so it needn't be nearer the real one than the gap without."], "values": {"host_band_gap_eV": 1.26, "stable_charges": [0, -1], "transition_levels": [{"charges": "0/-1", "above_valence_band_eV": 0.03, "below_conduction_band_eV": 1.24, "kind": "shallow acceptor"}], "formation_energy_with_fermi_level_at_valence_band_top_eV": {"0": 0.91, "-1": 0.94}, "formation_energy_with_fermi_level_in_mid_gap_eV": 0.31, "growth_for_these_energies": {"favours_the_defect": "most", "chemical_potentials_from_elements_at_0_K_eV": {"Mg": -0.52, "Al": 0.0}, "in_equilibrium_with": ["the phases into which the crystal would decompose, in its place", "elemental Al", "elemental Bi", "solid Mg₃Bi₂ from the Materials Project"]}}, "structure": {"cell": {"a": 6.247, "c": 12.489}, "sites": [["Al", "8d", 0.2591, 0.25, 0.125], ["Bi", "4a", 0, 0, 0], ["Sb", "4b", 0, 0, 0.5]], "relaxed_in": "r²SCAN+rVV10", "starting_structure": "a calculated one from the Alexandria database"}, "ground_state": {"method": "r²SCAN+rVV10", "program": "our DFT code", "energy_above_hull_meV_per_atom": 14, "magnetic_order": "none"}, "notes_on_the_results": {"notes": ["Aligned by the mean electrostatic potential, HSE06's valence-band top lies 0.19 eV below r²SCAN+rVV10's, and its conduction-band bottom 0.01 eV below r²SCAN+rVV10's, whose gap is 1.08 eV with the supercell's settings. These values leave out spin–orbit coupling, which narrows the ground state's gap by 0.39 eV. Unless it is said below, a deep level stays put while those edges move, so its depth changes by that edge's shift.", "The level (0/−1) is shallow: no deeper state of its hole was found by a search that began in PBEsol, and a hydrogen-like model with a calculated band mass of 0.38 free-electron masses binds it by roughly 0.029 eV.", "At a charge of −1, it has 2 Sb at 2.74 Å and 2 Bi at 2.80 Å, where Al had 2 Sb at 2.67 Å and 2 Bi at 2.74 Å.", "These energies put the crystal 14 meV per atom above its competing phases of other formulas, which is within the functional's error, so it is taken as level with them, which narrows the chemical potentials' range or fixes them.", "With the Fermi level less than 0.32 eV below the conduction-band bottom its energy is below zero, so it would form until it had pushed the Fermi level back."]}, "run_times": {"this_property": ["Our DFT code, r²SCAN single point, 2 runs (8 atoms): 5 s (36 k-points) and 8 s (147 k-points) on 4 vCPUs (AMD EPYC).", "Our DFT code, r²SCAN single point with band energies, 2 runs (8 atoms, 36 k-points): 6 s (bands at 14 k-points) and 10 s (bands at 49 k-points) on 4 vCPUs (AMD EPYC).", "Our DFT code, HSE06 single point with band energies (8 atoms, 75 k-points, bands at 3 k-points): 60 s on 16 vCPUs (AMD EPYC).", "Our DFT code, r²SCAN single point with band energies (8 atoms, 75 k-points, bands at 4 k-points): 6 s on 4 vCPUs (AMD EPYC).", "Our DFT code, r²SCAN DFPT Γ-point phonons, permittivity and Born charges with their ground state (8 atoms, 5×5×5 k-mesh, 9×9×9 k-mesh for the density and further k-points of its own for the field's response): 75 s on 16 vCPUs (AMD EPYC).", "pydefect, finite-size charge corrections, 6 runs: 2 to 3 s each on 4 vCPUs (Intel Xeon), summing to 13 s.", "Its runs, timed or not, include those on the perfect crystal, and any on an element, but not those behind its hull of competing phases."]}}